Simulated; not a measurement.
{"formula": "Mo", "space_group": "Im-3m", "property": "relaxed structure and ground state", "method": {"name": "BLYP", "program": "dft", "in_general": "The crystal is relaxed with density functional theory in a plane-wave PAW code, using BLYP, a GGA functional, with spin. DFT starts from a learned potential's guess (PET-MAD or PET-OMat) where that lies near the starting structure, and from the starting structure too where the guess goes far. A few collinear magnetic orders are tried wherever a moment survives, and the relaxation keeps the starting symmetry unless such an order lowers it. All this is at 0 K, for perfectly ordered crystals, without zero-point energy, spin–orbit coupling, a Hubbard U or long-range dispersion forces."}, "structure": {"cell": {"a": 3.202}, "sites": [["Mo", "2a", 0, 0, 0]], "relaxed_in": "BLYP", "starting_structure": "a measured one from the Crystallography Open Database", "before_relaxation": {"space_group": "Im-3m", "cell": {"a": 3.146}, "sites": [["Mo", "2a", 0, 0, 0]]}}, "values": {"volume_Å3_per_atom": 16.41, "density_g_per_cm3": 9.71, "formation_energy_eV_per_atom": 0.0, "band_gap_eV": 0.0, "magnetic_order": "none"}, "measured": ["Measured at an unlisted temperature: a = 3.146 Å (Bernuy-Lopez et al., Chemistry of Materials, 2007; COD 4001313). The relaxed volume is 5.4% larger."], "notes_on_the_results": {"notes": ["Relaxed Mo: space group Im-3m, 1 atom in the primitive cell, 16.41 Å³ per atom, 9.71 g/cm³", "Neighbours: Mo has 14 Mo (8 at 2.77 and 6 at 3.20 Å).", "Formation energy: 0.000 eV per atom, from bcc Mo (space group Im-3m).", "Magnetism: no moments. No lower state came from starting with parallel spins.", "Band gap (BLYP): none, so it is a metal. The density of states at the Fermi level, averaged over about 0.1 eV, is 0.66 per eV per atom."]}, "run_times": {"this_calculation": ["BLYP single point, 3 runs (1 atom): from 1 s (9×9×9 k-mesh, spin-polarised) to 2 s (15×15×15 k-mesh, spin-polarised, light settings) on 4 vCPUs (AMD EPYC), summing to 4 s.", "BLYP relaxation, 2 runs (1 atom): 3 s (18×18×18 k-mesh, 5 steps) and 4 s (24×24×24 k-mesh, 4 steps) on 4 vCPUs (AMD EPYC).", "BLYP single point with band energies (1 atom, 14×14×14 k-mesh, bands at 413 k-points): 1 s on 4 vCPUs (AMD EPYC).", "Together these used 48 vCPU-seconds."]}}